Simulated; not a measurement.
{"formula": "Ag2MgSiSe3S", "space_group": "Cm", "property": "point defect", "of": {"defect": "Er on Ag's site"}, "method": {"name": "HSE06 supercell at one k-point, with the atoms held where r²SCAN left them after a search in PBEsol, and corrected for its size, with the 4f electrons of Er held in the core, as many as Er³⁺ has", "program": "VASP 6.6.1, with our DFT code for the band gap and the permittivities, and pydefect 0.10.1 for the correction", "known_error": "This sort of defect wasn't checked systematically, but donors' levels deeper than 0.1 eV were 0.3 eV from measured ones on average, and anion vacancies' 0.5 eV; any level at which the 4f shell of Er gains or loses an electron is missing, and so is any charge that needs one."}, "notes": ["Charges from +2 to 0 were calculated, in a supercell of 48 atoms whose images lie 10.8 Å apart. There, at one mean-value k-point, away from Γ, VASP relaxed 13 defect structures with PBEsol, and then, with r²SCAN, the best at each charge that the defect held. A relaxation stops, often at its first step in the second functional, once it is predicted to gain under 4 meV more in the first or 8 meV in the second, and that gain is counted. One that runs out of steps may have up to 50 meV left. The size correction (after Kumagai and Oba) uses a static permittivity of 8.3 to 8.6 by axis.", "The remaining notes are on the crystal's structure and ground state.", "r²SCAN puts Cu's and Ag's filled d levels too high, so such a compound's gap is typically 0.6 to 1.1 eV too narrow, and can close."], "caution": "Some of these results are doubtful; see the notes after them.", "structure": {"cell": {"a": 7.998, "b": 8.095, "c": 7.183, "beta": 123.52}, "sites": [["Ag", "4b", 0, 0.2327, 0], ["Mg", "2a", 0.4898, 0, 0.482], ["Si", "2a", 1.0006, 0, 0.4858], ["Se", "2a", 0.6573, 0, 0.2548], ["Se", "4b", 0.1082, 0.2273, 0.7121], ["S", "2a", 0.1167, 0, 0.2787]], "relaxed_in": "r²SCAN", "starting_structure": "a calculated one from the Open Quantum Materials Database"}, "values": {"stable_charges": null, "transition_levels": null}, "ground_state": {"method": "r²SCAN", "program": "our DFT code", "energy_above_hull_meV_per_atom": 54, "magnetic_order": "none"}, "notes_on_the_results": {"notes": ["VASP then ran HSE06 on three of the defect's structures and on the perfect cell, with the atoms held. Those are the states that were stable in r²SCAN or might become so, and the hybrid hasn't tested any other charge. The valence-band top is the perfect cell's highest level, moved by r²SCAN's step from its k-point to the true top, and the gap of 1.9 eV is HSE06's by our DFT code.", "Its levels in HSE06 aren't settled, since not every run finished soundly.", "Counting from the valence-band top, the study from r²SCAN's energies, in the same gap, has (+2/0) at 1.23 eV.", "These further numbers aren't settled. By HSE06's own states, at +2 and 0, (+2/0) lies 0.64 eV below the conduction-band bottom."]}, "run_times": {"this_property": ["Our DFT code, r²SCAN single point (8 atoms, 60 k-points): 12 s on 4 vCPUs (AMD EPYC).", "Our DFT code, HSE06 single point with band energies (8 atoms, 75 k-points, bands at 1 k-point): 1.7 min on 16 vCPUs (AMD EPYC).", "Our DFT code, r²SCAN single point with band energies (8 atoms, 100 k-points, bands at 4 k-points): 18 s on 4 vCPUs (AMD EPYC).", "Our DFT code, r²SCAN DFPT Γ-point phonons, permittivity and Born charges with their ground state (8 atoms, 128 k-points, further k-points of its own for the field's response): 88 s on 16 vCPUs (AMD EPYC).", "pydefect, finite-size charge corrections, 18 runs: 2 to 5 s each on 4 vCPUs, summing to 57 s.", "Its runs, timed or not, include those on the perfect crystal, and the semilocal search for the defect's structures."]}}